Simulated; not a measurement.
{"series": "Ions by the loss of F from SiFₙ(OSiH3), in the gas", "what_changes": "the number of F ligands, n", "about": "These values are gathered from the members' own records, and the series may have further members that aren't given here. A pair of members is compared in the methods that have both. The methods disagree on it if two put it in opposite orders, each by more than any stated margin, and it's otherwise too close to tell if one is within that margin. Signs are counted likewise. A percentage is null where the mean size is within the margin. Agreement between methods doesn't show that they're right.", "quantities": [{"quantity": "the threshold at 0 K of dissociative attachment, with the electron on what is lost, in eV", "methods_and_checks": ["A threshold is the least energy that an electron has to bring for the parts at rest, with no barrier or resonance calculated, and a negative one means that the step gives out energy. Single points in PySCF, in a triple-zeta basis with diffuse functions (quadruple zeta for CCSD(T)), on ωB97X-D3(BJ) structures, with a shared spin–orbit shift and, unless the value is vertical, zero-point energy. A member may never have been made. Each ion has the lowest form that any start reached. Other isomers weren't searched for, and may lie lower. Thresholds of attachment aren't checked against measurements."], "members": [{"member": "e⁻ + SiF(OSiH3) → Si(OSiH3) + F⁻", "ωB97M-V": 3.28, "PBE0-D3(BJ)": 3.12, "r²SCAN-D4": 3.17, "B2GP-PLYP-D3(BJ)": 3.14, "CCSD(T)": 3.21}, {"member": "e⁻ + SiF2(OSiH3) → SiF(OSiH3) + F⁻", "ωB97M-V": 1.01, "PBE0-D3(BJ)": 1.35, "r²SCAN-D4": 1.55, "B2GP-PLYP-D3(BJ)": 1.22, "CCSD(T)": 1.22}, {"member": "e⁻ + SiF3(OSiH3) → SiF2(OSiH3) + F⁻", "ωB97M-V": 3.73, "PBE0-D3(BJ)": 3.55, "r²SCAN-D4": 3.58, "B2GP-PLYP-D3(BJ)": 3.63, "CCSD(T)": 3.77}], "agreement": {"margin": 0.05, "all methods": {"on_each_member's_sign": {"agree": 3, "disagree": 0}, "on_each_pair's_order": {"agree": 3, "disagree": 0}}, "PBE0-D3(BJ) against ωB97M-V": {"on_each_member's_sign": {"agree": 3, "disagree": 0}, "on_each_pair's_order": {"agree": 3, "disagree": 0}, "mean_difference": 0.0, "mean_absolute_difference_as_percent_of_the_mean_size": 8.5, "mean_absolute_difference_in_changes_between_members_as_percent_of_their_mean_size": 19.1}, "r²SCAN-D4 against ωB97M-V": {"on_each_member's_sign": {"agree": 3, "disagree": 0}, "on_each_pair's_order": {"agree": 3, "disagree": 0}, "mean_difference": 0.0933, "mean_absolute_difference_as_percent_of_the_mean_size": 10.0, "mean_absolute_difference_in_changes_between_members_as_percent_of_their_mean_size": 25.4}, "B2GP-PLYP-D3(BJ) against ωB97M-V": {"on_each_member's_sign": {"agree": 3, "disagree": 0}, "on_each_pair's_order": {"agree": 3, "disagree": 0}, "mean_difference": -0.01, "mean_absolute_difference_as_percent_of_the_mean_size": 5.6, "mean_absolute_difference_in_changes_between_members_as_percent_of_their_mean_size": 12.9}, "CCSD(T) against ωB97M-V": {"on_each_member's_sign": {"agree": 3, "disagree": 0}, "on_each_pair's_order": {"agree": 3, "disagree": 0}, "mean_difference": 0.06, "mean_absolute_difference_as_percent_of_the_mean_size": 4.0, "mean_absolute_difference_in_changes_between_members_as_percent_of_their_mean_size": 10.3}}}, {"quantity": "the threshold at 0 K of dissociative ionisation, in eV", "methods_and_checks": ["A threshold is the least energy that an electron has to bring for the parts at rest, with no barrier or resonance calculated, and a negative one means that the step gives out energy. Single points in PySCF, in a triple-zeta basis with diffuse functions (quadruple zeta for CCSD(T)), on ωB97X-D3(BJ) structures, with a shared spin–orbit shift and, unless the value is vertical, zero-point energy. A member may never have been made. Each ion has the lowest form that any start reached. Other isomers weren't searched for, and may lie lower. The check that follows covers only the members that are marked as within it. On 16 measured thresholds of dissociative ionisation (of halomethanes, three hydrides and three carbonyls), ωB97M-V is off by a mean of 0.25 eV (2.1%), which passes the limit of 3% that was set beforehand, as do its trends."], "members": [{"member": "e⁻ + SiF(OSiH3) → Si(OSiH3)⁺ + F + 2 e⁻", "ωB97M-V": 12.67, "PBE0-D3(BJ)": 12.71, "r²SCAN-D4": 12.87, "B2GP-PLYP-D3(BJ)": 12.67, "CCSD(T)": 12.78}, {"member": "e⁻ + SiF2(OSiH3) → SiF(OSiH3)⁺ + F + 2 e⁻", "ωB97M-V": 13.89, "PBE0-D3(BJ)": 13.92, "r²SCAN-D4": 14.05, "B2GP-PLYP-D3(BJ)": 13.95, "CCSD(T)": 14.08}, {"member": "e⁻ + SiF3(OSiH3) → SiF2(OSiH3)⁺ + F + 2 e⁻", "ωB97M-V": 14.81, "PBE0-D3(BJ)": 14.75, "r²SCAN-D4": 14.9, "B2GP-PLYP-D3(BJ)": 14.81, "CCSD(T)": 14.95}], "agreement": {"margin": 0.05, "all methods": {"on_each_member's_sign": {"agree": 3, "disagree": 0}, "on_each_pair's_order": {"agree": 3, "disagree": 0}}, "PBE0-D3(BJ) against ωB97M-V": {"on_each_member's_sign": {"agree": 3, "disagree": 0}, "on_each_pair's_order": {"agree": 3, "disagree": 0}, "mean_difference": 0.00333, "mean_absolute_difference_as_percent_of_the_mean_size": 0.3, "mean_absolute_difference_in_changes_between_members_as_percent_of_their_mean_size": 4.7}, "r²SCAN-D4 against ωB97M-V": {"on_each_member's_sign": {"agree": 3, "disagree": 0}, "on_each_pair's_order": {"agree": 3, "disagree": 0}, "mean_difference": 0.15, "mean_absolute_difference_as_percent_of_the_mean_size": 1.1, "mean_absolute_difference_in_changes_between_members_as_percent_of_their_mean_size": 5.1}, "B2GP-PLYP-D3(BJ) against ωB97M-V": {"on_each_member's_sign": {"agree": 3, "disagree": 0}, "on_each_pair's_order": {"agree": 3, "disagree": 0}, "mean_difference": 0.02, "mean_absolute_difference_as_percent_of_the_mean_size": 0.1, "mean_absolute_difference_in_changes_between_members_as_percent_of_their_mean_size": 2.8}, "CCSD(T) against ωB97M-V": {"on_each_member's_sign": {"agree": 3, "disagree": 0}, "on_each_pair's_order": {"agree": 3, "disagree": 0}, "mean_difference": 0.147, "mean_absolute_difference_as_percent_of_the_mean_size": 1.1, "mean_absolute_difference_in_changes_between_members_as_percent_of_their_mean_size": 3.7}}}, {"quantity": "the threshold at 0 K of dissociative attachment, with the electron on what remains, in eV", "methods_and_checks": ["A threshold is the least energy that an electron has to bring for the parts at rest, with no barrier or resonance calculated, and a negative one means that the step gives out energy. Single points in PySCF, in a triple-zeta basis with diffuse functions (quadruple zeta for CCSD(T)), on ωB97X-D3(BJ) structures, with a shared spin–orbit shift and, unless the value is vertical, zero-point energy. A member may never have been made. Each ion has the lowest form that any start reached. Other isomers weren't searched for, and may lie lower. Thresholds of attachment aren't checked against measurements."], "members": [{"member": "e⁻ + SiF(OSiH3) → Si(OSiH3)⁻ + F", "ωB97M-V": 5.96, "PBE0-D3(BJ)": 5.47, "r²SCAN-D4": 5.49, "B2GP-PLYP-D3(BJ)": 5.81, "CCSD(T)": 5.79}, {"member": "e⁻ + SiF2(OSiH3) → SiF(OSiH3)⁻ + F", "ωB97M-V": 4.2, "PBE0-D3(BJ)": 4.19, "r²SCAN-D4": 4.38, "B2GP-PLYP-D3(BJ)": 4.38, "CCSD(T)": 4.35}, {"member": "e⁻ + SiF3(OSiH3) → SiF2(OSiH3)⁻ + F", "ωB97M-V": 4.67, "PBE0-D3(BJ)": 4.65, "r²SCAN-D4": 4.84, "B2GP-PLYP-D3(BJ)": 4.85, "CCSD(T)": 4.88}], "agreement": {"margin": 0.05, "all methods": {"on_each_member's_sign": {"agree": 3, "disagree": 0}, "on_each_pair's_order": {"agree": 3, "disagree": 0}}, "PBE0-D3(BJ) against ωB97M-V": {"on_each_member's_sign": {"agree": 3, "disagree": 0}, "on_each_pair's_order": {"agree": 3, "disagree": 0}, "mean_difference": -0.173, "mean_absolute_difference_as_percent_of_the_mean_size": 3.5, "mean_absolute_difference_in_changes_between_members_as_percent_of_their_mean_size": 27.3}, "r²SCAN-D4 against ωB97M-V": {"on_each_member's_sign": {"agree": 3, "disagree": 0}, "on_each_pair's_order": {"agree": 3, "disagree": 0}, "mean_difference": -0.04, "mean_absolute_difference_as_percent_of_the_mean_size": 5.5, "mean_absolute_difference_in_changes_between_members_as_percent_of_their_mean_size": 36.9}, "B2GP-PLYP-D3(BJ) against ωB97M-V": {"on_each_member's_sign": {"agree": 3, "disagree": 0}, "on_each_pair's_order": {"agree": 3, "disagree": 0}, "mean_difference": 0.07, "mean_absolute_difference_as_percent_of_the_mean_size": 3.4, "mean_absolute_difference_in_changes_between_members_as_percent_of_their_mean_size": 18.8}, "CCSD(T) against ωB97M-V": {"on_each_member's_sign": {"agree": 3, "disagree": 0}, "on_each_pair's_order": {"agree": 3, "disagree": 0}, "mean_difference": 0.0633, "mean_absolute_difference_as_percent_of_the_mean_size": 3.6, "mean_absolute_difference_in_changes_between_members_as_percent_of_their_mean_size": 21.6}}}]}